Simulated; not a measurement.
{"formula": "VIr", "space_group": "Cmmm", "property": "a structure, formation energy and energy above competing phases from up to four learned potentials", "method": {"name": "a look by learned potentials, starting from the crystal as relaxed in r²SCAN", "program": "UPET 0.3.1; MACE 0.3.16; ASE 3.30", "run_in": "the learned potential PET-OMATPES", "as_run": ["Learned potentials relaxed the crystal again, with its symmetry kept, so the structure and all values here come from their relaxations and not from DFT's. They give no moments and no gap. This is PET-OMATPES's structure."], "in_general": "Up to four learned potentials, and not DFT, relax the crystal, its elements and its likeliest competing phases: PET-MAD 1.6 and PET-OMATPES, which learned r²SCAN, and PET-OMat and MACE-MPA-0, which learned PBE. The first that suits it gives the values. None has dispersion or tells magnetic orders apart. For nine in ten dense, nonmagnetic crystals, volume was within 1% of r²SCAN's, and energy above competing phases within 25 meV per atom. ASE relaxes each structure, and our own scripts compare their energies. A gas is taken as a solid, with a fixed correction to r²SCAN's gas in the potentials that learned that functional."}, "notes": ["potential | learned from | space group | volume (Å³ per atom) | formation energy (eV per atom) | height above the lowest mixture (meV per atom) | height above the formula's lowest other listed structure (meV per atom)", "Fixed settings of the potentials' relaxations of a crystal and its competing phases, unless a run says otherwise: BFGS moves the atoms and the cell together, in steps of up to 0.15 Å, until the forces are under 0.003 eV/Å or ten energies in a row lie within 0.04 meV per atom. It stops after 300 steps, or fewer in a cell of over 20 atoms, and has then settled only if its energy moved by under 2 meV per atom in the last fifth of those steps."], "structure": {"cell": {"a": 5.747, "b": 6.731, "c": 2.811}, "sites": [["V", "4g", 0.2034, 0, 0], ["Ir", "4j", 0, 0.2833, 0.5]], "relaxed_in": "r²SCAN", "starting_structure": "a measured one from the Crystallography Open Database"}, "values": {"volume_in_a_learned_potential_at_its_own_relaxed_structure_in_Å³_per_atom": 13.64, "formation_energy_in_a_learned_potential_at_its_own_relaxed_structures_in_eV_per_atom": -0.603, "energy_above_competing_phases_in_a_learned_potential_at_its_own_relaxed_structures_in_meV_per_atom": -52}, "notes_on_the_results": {"notes": ["Learned potentials relaxed the crystal again, with its symmetry kept, so the structure and all values here come from their relaxations and not from DFT's. They give no moments and no gap. This is PET-OMATPES's structure.", "Relaxed VIr: space group Cmmm, 4 atoms in the primitive cell, 13.64 Å³ per atom, 14.80 g/cm³", "{\"group\": \"Cmmm\", \"cell\": {\"a\": 5.742, \"b\": 6.738, \"c\": 2.821}, \"sites\": [[\"V\", \"4g\", 0.2033, 0, 0], [\"Ir\", \"4j\", 0, 0.2825, 0.5]]}", "Neighbours: V has 3 V (1 at 2.34 and 2 at 2.82 Å) and 8 Ir (4 at 2.64 and 4 at 2.65 Å). Ir has 8 V (4 at 2.64 and 4 at 2.65 Å) and 5 Ir (2 at 2.82, 2 at 2.90 and 1 at 2.93 Å).", "PET-OMATPES | r²SCAN | Cmmm | 13.64 | −0.603 | −52 | −14", "PET-OMat | PBE | Cmmm | 13.84 | −0.516 | −8 | 2", "MACE-MPA-0 | PBE | Cmmm | 13.74 | −0.511 | −17 | −12", "Each potential's energies are on its own scale. It relaxed the elements too, and the listed phases that were likeliest to compete: 6 compounds of other formulas and 3 other structures of this formula. In PET-OMATPES the energy above these competing phases is −52 meV per atom, which is the height above the mixture.", "PET-MAD is left out, since it learned from calculations without spin. Given the above, the following numbers count as no result, and can be far off. PET-MAD gave a volume of 13.60 Å³ per atom, a formation energy of −0.600 eV per atom, a height of −48 meV per atom above the lowest mixture and a height of −11 meV per atom above the formula's lowest other listed structure.", "In PET-OMATPES, PET-OMat and PET-MAD, the lowest mixture is 50% V₃Ir (from the Materials Project, space group Pm-3n) and 50% VIr₃ (from the Materials Project, space group P6_3/mmc), by atoms. In MACE-MPA-0, it is 67% V₃Ir₅ (structure by analogy, space group Amm2) and 33% V₃Ir (from the Materials Project, space group Pm-3n), by atoms. In PET-OMATPES, PET-OMat and PET-MAD, the formula's lowest other listed structure is VIr (from the Materials Project, space group Cmcm). In MACE-MPA-0, it is VIr (from the Materials Project, space group P4/mmm).", "Relaxing the crystal took 9 steps in PET-OMATPES (from PET-OMat's result), 9 steps in PET-OMat and 13 steps in MACE-MPA-0."]}, "run_times": {"this_calculation": ["The learned potentials MACE-MPA-0, PET-MAD, PET-OMat and PET-OMATPES, relaxation in each, 14 runs: from 19 s (1 atom) to 31 s (8 atoms) on 4 vCPUs (AMD EPYC), summing to 5.8 min."]}}